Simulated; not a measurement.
{"kind": "the pinning of a ferroelectric domain wall by a point defect", "material": "Hf₀.₅Zr₀.₅O₂ (ordered, in planes that alternate along a)", "phase": "the polar orthorhombic phase (Pca2₁), with its long axis a, its polar and spacer layers of oxygen stacked along b, and its polar axis c. Its non-polar parent is taken as the cubic fluorite", "condition": "on its own relaxed lattice", "wall": "head-to-tail 90° wall on (011), a twin that exchanges b and c, by the operation (a,c,b)", "domains": "B is A under the operation (a,c,b) about a cation's site of the cubic fluorite. The tetragonal pattern is the oxygen columns' alternating shift along a.", "route": "As the wall moves, each oxygen stays within its own tetrahedron of cations.", "defect": "Hf in place of Zr, neutral", "site": "at (0.5, 0.5, 0) of the non-polar parent's cell", "method": "Plane-wave PAW DFT at 0 K, with no applied field and no zero-point energy, in our DFT code, whose builds are named with the runs below. The main method is r²SCAN+rVV10, on whose forces the structures were relaxed. The periodic cell has 264 sites and two walls, and is 39 Å long. Its vectors are held at the clean cell's, midway through a step. The defect repeats every 8.9 Å along the wall, one to 75 Å², and every energy is for that area. One wall was put at 4 places, 3.6 Å apart. At each, the defect began on its own site, wherever the switching had carried that, and its diffusion wasn't searched. Deep in a domain the defect lies 11.0 Å or more from either wall. Each time DFT relaxed it, the learned potential PET-MAD then relaxed 11 shaken copies, and DFT tried the lowest other forms that it found, and those from the wall's other places, if any. PET-MAD also relaxed up to 12 starts each time with one nearby oxygen moved by about 1 Å. DFT tried up to three low forms from those, and any like forms from the other places, short of a hop, which lowered none of the structures. A wall's stated distance leaves out any slide or lean of under a fifth of a step. At its lowest place, the host's moves and any empty site count from a clean cell whose wall lies only about there, which can shift them by 0.1 Å or more. A climbing elastic band joins each place to the next. It began on the clean wall's path, and on another too where PET-MAD found a lower one from other orders of the moving rows. The values in r²SCAN, PBEsol, LDA and HSE06 are single points on the main method's structures, stretched to each one's own lattice, which tend to agree better than separate relaxations would. Our DFT code's energies are on a shifted 2×2×1 k-mesh, at a cutoff of 540 eV (510 in HSE06). Its search for lower electronic states was on for each of those points, which were closed shells, without spin.", "numerical_checks": "For 55 cases in AlN, GaN and ZnO, a cell of 1.5 or 2 times the area, with longer columns, changed 54 bindings by 0.012 eV on average (7% of their mean size, and 0.15 eV at most, though some under 0.04 eV rose by half or more), and one by 0.22 eV, or 46% (GaN's N vacancy with a charge of +3, which took another form in the wider cell). But the barrier through the defect, less the clean wall's, fell in 46 of the 47 that have one, on average by about 100% of its mean size, and in nine enough to change its sign. For three defects in PbTiO₃, at 2.25 times the area, those two changes were 27% and 87%. For six at HfO₂'s Pbca wall, at twice the area, they were 7% and 104%, and for a charged vacancy the second changed sign. At another of HfO₂'s (010) walls three bindings fell by 8 to 38%, most for a charged vacancy that had held the wall partway through a step. So barriers, and such bindings, hold only for the cell that is named. Other walls of fluorites, and the niobates, hadn't been compared so. In 16 cases VASP's bindings on the same structures differed by 4% on average. Three times as many shaken copies changed none of 15 defects in AlN, HfO₂ and PbTiO₃ by over 1 meV, but shakes can miss a lower form altogether. Only fluorites can have had such starts, and the method says if they did. ", "series": ["The head-to-tail 90° wall on (011), a twin that exchanges b and c, by the operation (a,c,b), moving so that each oxygen stays within its own tetrahedron of cations, in Hf₀.₅Zr₀.₅O₂ (ordered, in planes that alternate along a), on its own relaxed lattice, with a defect at (0.5, 0.5, 0) of the non-polar parent's cell, in a supercell of 264 sites, changing the defect", "The head-to-tail 90° wall on (011), a twin that exchanges b and c, by the operation (a,c,b), moving so that each oxygen stays within its own tetrahedron of cations, with Hf in place of a cation, neutral, at (0.5, 0.5, 0) of the non-polar parent's cell, in a supercell of 264 sites, changing the crystal"], "lab_check": "No measured wall energy, barrier or binding energy was found for HfO₂ or ZrO₂, so these values are unchecked. Of the first twelve 180° walls calculated in Hf₀.₅Zr₀.₅O₂, the main method's lowest is the one that is locally Pbca, which is the one that has been imaged (PMC8814215). That is a weak test, since earlier calculations agree. A preprint's line scans find more La at two of HfO₂'s walls than in the domains (arXiv:2603.15041), and our mark, set beforehand, was that La paired with a vacancy binds by over 0.05 eV at more than half of the walls. It does so at four of the six that were calculated, one of them by only 0.07 eV, and the other two give no binding, since the vacancy hops. That too is weak, as it tests only a sign, and our rule for telling a hop was settled after those runs.", "frame": "The wall lies in the xy plane, with the domain A above it and B below, and a step moves it upwards, so that B grows. From the non-polar parent, A's cations are shifted against its anions towards +x, and B's towards −x, and at a 90° wall both towards +z as well. A row is a line of atoms along x.", "meanings": "The binding energy is how far the lowest of the wall's places lies below the defect deep in the domain that it prefers. It's about zero or negative for a defect that repels the wall. The highest climb is the largest rise from any place to a later one as the wall passes, where steps beyond those calculated are taken to have the clean barrier.", "binding_energy_eV": {"r²SCAN+rVV10": -0.004, "r²SCAN": -0.003, "PBEsol": -0.003, "LDA": -0.003, "HSE06": -0.004}, "energy_deep_in_B_less_that_deep_in_A_eV": {"r²SCAN+rVV10": 0.002, "r²SCAN": 0.0, "PBEsol": 0.001, "LDA": 0.003, "HSE06": -0.001}, "clean_wall's_barrier_eV": {"r²SCAN+rVV10": 0.067, "r²SCAN": 0.054, "PBEsol": 0.068, "LDA": 0.088, "HSE06": 0.041}, "barrier_of_the_step_through_the_defect_upwards_and_downwards_eV": {"r²SCAN+rVV10": [0.042, 0.088], "r²SCAN": [0.034, 0.076], "PBEsol": [0.05, 0.088], "LDA": [0.066, 0.109], "HSE06": [0.025, 0.061]}, "highest_climb_to_pass_the_defect_upwards_and_downwards_eV": {"r²SCAN+rVV10": [0.104, 0.102], "r²SCAN": [0.087, 0.087], "PBEsol": [0.098, 0.097], "LDA": [0.122, 0.119], "HSE06": [0.069, 0.07]}, "agreement": "Every method puts the defect's binding energy to the wall within 0.02 of zero. Every method puts the barrier of the step through the defect, as the mean of its two directions, less the clean wall's within 0.02 of zero. The methods agree on the sign of the highest climb to pass the defect, in the harder direction, less the clean wall's barrier, and span 22% of the largest value.", "as_the_wall_passes": {"states": ["defect deep in A", "wall 3.9 Å below the defect", "top of band 1", "wall 0.3 Å below the defect", "top of band 2", "wall 3.3 Å above the defect", "top of band 3", "wall 6.8 Å above the defect", "defect deep in B"], "energies_eV": {"r²SCAN+rVV10": [0.0, 0.015, 0.104, 0.05, 0.092, 0.004, 0.071, 0.004, 0.002], "r²SCAN": [0.0, 0.014, 0.087, 0.046, 0.08, 0.004, 0.058, 0.003, 0.0], "PBEsol": [0.0, 0.012, 0.098, 0.042, 0.092, 0.003, 0.072, 0.003, 0.001], "LDA": [0.0, 0.014, 0.122, 0.046, 0.112, 0.003, 0.093, 0.004, 0.003], "HSE06": [0.0, 0.01, 0.069, 0.04, 0.066, 0.005, 0.044, 0.002, -0.001]}}, "in_r²SCAN+rVV10": {"clean_wall_energy_mJ_per_m2": 290, "single_domain": {"lattice_Å": {"a": 5.251, "b": 5.039, "c": 5.063}, "change_of_polarisation_as_the_wall_passes_by_Berry_phases_µC_per_cm2": 76.5}, "deep_in_A": {"Hf in place of Zr": {"distances_to_the_nearest_counter_ions_Å": [2.04, 2.12, 2.13, 2.13, 2.14, 2.23, 2.23, 3.26], "Bader_charge": 2.73}, "furthest_move_of_a_host_atom": "O, by 0.02 Å"}, "deep_in_B": {"Hf in place of Zr": {"distances_to_the_nearest_counter_ions_Å": [2.03, 2.12, 2.13, 2.13, 2.14, 2.24, 2.24, 3.25], "Bader_charge": 2.73}, "furthest_move_of_a_host_atom": "O, by 0.02 Å"}, "at_the_lowest_of_the_wall's_places": {"Hf in place of Zr": {"distances_to_the_nearest_counter_ions_Å": [2.03, 2.12, 2.12, 2.13, 2.15, 2.23, 2.24, 3.25], "Bader_charge": 2.73}, "furthest_move_of_a_host_atom": "O, by 0.02 Å"}}, "from_the_last_filled_level_to_the_first_empty_one_on_the_k-mesh_deep_in_A_deep_in_B_and_at_the_lowest_place_eV": {"r²SCAN+rVV10": [4.59, 4.58, 4.58], "HSE06": [5.72, 5.71, 5.72], "with_the_walls_and_no_defect": {"r²SCAN+rVV10": 4.63, "HSE06": 5.75}}, "structure_in_r²SCAN+rVV10": {"about": "The atoms within 3.9 Å of the defect at the lowest of the wall's places, in Å from it.", "atoms": ["Hf 0.000 0.000 0.000", "O -1.690 0.869 -0.708", "O 1.596 1.381 -0.201", "O 0.054 -1.048 1.844", "O 0.604 -0.532 -1.975", "O -1.215 -1.758 -0.207", "O -0.185 1.579 1.570", "O 1.861 -1.250 0.082", "O 0.098 2.096 -2.478", "Hf 1.796 -2.296 -1.785", "Hf -1.778 -2.309 1.790", "O -2.983 -0.555 1.584", "Zr 3.451 0.321 -0.117", "Zr -0.105 0.276 3.482", "Hf 1.655 -2.618 1.663", "Hf 1.652 2.631 1.661", "O 1.832 0.903 2.912", "Zr -3.683 0.321 -0.119", "O -1.221 3.487 -0.206", "Zr -0.107 0.323 -3.688", "Hf -1.897 2.621 -1.912", "Hf -1.899 -2.624 -1.912", "Hf -1.776 2.938 1.790", "Hf 1.797 2.953 -1.787"]}, "run_times": ["r²SCAN+rVV10 relaxation of the unit cell in our DFT code, with starts or steps proposed by the learned potential PET-MAD, and its Berry phases (12 atoms): 67 s on 8 vCPUs (AMD EPYC).", "r²SCAN+rVV10 relaxations and elastic bands of a clean wall in our DFT code, with starts or steps proposed by the learned potential PET-MAD and a rough term for long-range fields (132 atoms): 2,234 s on 16 vCPUs (AMD EPYC).", "r²SCAN+rVV10 single points in our DFT code, with a search for lower electronic states, 3 runs (132 to 264 atoms): 2,261 to 4,889 s each on 16 vCPUs (Intel Xeon).", "r²SCAN+rVV10 relaxations and elastic bands of the clean wall in the defect's cell, in our DFT code, with starts or steps proposed by the learned potential PET-MAD (264 atoms): 5,645 s on 32 vCPUs (Intel Xeon).", "r²SCAN+rVV10 relaxations of the defect with the wall at one place, in our DFT code, with starts or steps proposed by the learned potential PET-MAD, 6 runs (264 atoms): 492 to 1,354 s each on 16 vCPUs (AMD EPYC, Intel Xeon).", "r²SCAN+rVV10 relaxations in our DFT code, where the defect's forms at the wall's places differed, from each other's: 11 s on 16 vCPUs (Intel Xeon).", "a search by the learned potential PET-MAD for forms of the defect with one anion moved far, and r²SCAN+rVV10 relaxations in our DFT code of any low ones, 6 runs: 102 to 182 s each on 16 vCPUs (AMD EPYC, Intel Xeon).", "r²SCAN+rVV10 elastic bands of one step of the wall, in our DFT code, with starts or steps proposed by the learned potential PET-MAD, 3 runs (264 atoms): 2,696 to 3,847 s each on 16 vCPUs (AMD EPYC, Intel Xeon).", "r²SCAN relaxation of the unit cell in our DFT code, with starts or steps proposed by the learned potential PET-MAD, and its Berry phases (12 atoms): 382 s on 8 vCPUs (Intel Xeon).", "r²SCAN single points in our DFT code, with a search for lower electronic states, 2 runs (264 atoms): 1,920 to 3,821 s each on 16 vCPUs (AMD EPYC).", "PBEsol relaxation of the unit cell in our DFT code, with starts or steps proposed by the learned potential PET-MAD, and its Berry phases (12 atoms): 91 s on 8 vCPUs (AMD EPYC).", "PBEsol single points in our DFT code, with a search for lower electronic states, 2 runs (264 atoms): 416 to 1,606 s each on 16 vCPUs (AMD EPYC, Intel Xeon).", "LDA relaxation of the unit cell in our DFT code, with starts or steps proposed by the learned potential PET-MAD, and its Berry phases (12 atoms): 161 s on 8 vCPUs (Intel Xeon).", "LDA single points in our DFT code, with a search for lower electronic states, 2 runs (264 atoms): 632 to 1,015 s each on 16 vCPUs (AMD EPYC).", "HSE06 relaxation of the unit cell in our DFT code, with starts or steps proposed by the learned potential PET-MAD (12 atoms): 289 s on 8 vCPUs (Intel Xeon).", "HSE06 single points in our DFT code, with a search for lower electronic states, 2 runs (264 atoms): 8,632 to 16,041 s each on 32 vCPUs (Intel Xeon)."]}